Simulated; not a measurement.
{"formula": "TlCu2S2", "space_group": "I4/mmm", "property": "electric field gradients and quadrupole couplings", "method": {"name": "r²SCAN", "program": "dft", "known_error": "In our tests on 74 crystals, 83 quadrupole couplings of various elements lay typically 10% from the measured ones, and within 25% four times in five, though small ones can be far off."}, "notes": ["The gradients are for atoms at rest. Vzz is the tensor's principal value of largest size. A coupling is the size of eQVzz/h, for the isotope's tabulated quadrupole moment Q (Stone, IAEA, INDC(NDS)-0833, 2021).", "Spin–orbit coupling is left out, which can move the gradients at and beside Tl. In our tests it moved some heavy elements' by next to nothing, and Bi's in Bi₂Se₃ by over half.", "We haven't compared a gradient at Tl with measurement, so the known error doesn't cover it."], "caution": "Some of these results are doubtful; see the notes after them.", "values": {"sites": {"Tl": {"Vzz_1e21_V_per_m2": 0.51, "asymmetry": 0.0}, "Cu": {"Vzz_1e21_V_per_m2": 2.56, "asymmetry": 0.0, "Vzz_axis": "along c", "isotope": "63Cu", "quadrupole_coupling_size_MHz": 13.6, "highest_NQR_line_MHz": 6.81}, "S": {"Vzz_1e21_V_per_m2": -3.12, "asymmetry": 0.0, "isotope": "33S", "quadrupole_coupling_size_MHz": 5.23, "highest_NQR_line_MHz": 2.62}}}, "structure": {"cell": {"a": 3.759, "c": 13.615}, "sites": [["Tl", "2a", 0, 0, 0], ["Cu", "4d", 0, 0.5, 0.25], ["S", "4e", 0, 0, 0.3517]], "relaxed_in": "r²SCAN", "starting_structure": "a measured one from the Crystallography Open Database"}, "ground_state": {"method": "r²SCAN", "program": "dft", "energy_above_hull_meV_per_atom": 0, "magnetic_order": "none"}, "notes_on_the_results": {"notes": ["By Löwdin's projections, Cu's d orbitals hold 9.70 electrons, and dxy + dx²−y² − (dxz + dyz)/2 − dz² is +0.06, with z along the axis of Vzz. These counts move charge from anions to cations, so they compare only between sites with like neighbours, and to about 0.03 electron. A positive imbalance makes Vzz more positive, but uneven p orbitals, which aren't counted, often outweigh it.", "At Tl and S, a coarser mesh of k-points may change the gradient by up to a quarter, or by 0.04 × 10²¹ V/m² where it is small."]}, "run_times": {"this_property": ["r²SCAN single point with electric field gradients, 2 runs (5 atoms): 15 s (1,944 k-points) and 21 s (4,096 k-points) on 4 vCPUs (AMD EPYC).", "r²SCAN single point (5 atoms, 1,125 k-points): 11 s on 4 vCPUs (AMD EPYC).", "Together these used 3.1 vCPU-minutes."]}}